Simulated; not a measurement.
{"formula": "LiBeInBr4", "space_group": "P2_1/m", "property": "spin–orbit splittings at the band edges", "method": {"name": "r²SCAN with spin–orbit coupling", "program": "dft", "known_error": "In our tests on 11 semiconductors with no atom heavier than tellurium, r²SCAN's split-off energies were typically 5% under the measured ones (in Carrier and Wei, arXiv:cond-mat/0403409), while its gaps are usually too narrow, and its spin splittings have had only one test against measurement (Sakano et al., arXiv:1205.3005)."}, "notes": ["The bands, and so the gap, were made self-consistent with spin–orbit coupling, with no atom moved.", "The crystal has an inversion, which with time reversal keeps every level twofold, so no band's spins are split.", "Coordinates of k are in the reciprocal axes of the conventional cell.", "The remaining notes are on the crystal's structure and ground state.", "The gap of a halide in r²SCAN+rVV10 is typically 25 to 35% too narrow, by our tests."], "caution": "The crystal's structure or ground state is in some doubt; see the notes after the results.", "structure": {"cell": {"a": 6.213, "b": 7.197, "c": 8.752, "beta": 107.89}, "sites": [["Li", "2e", 0.2233, 0.25, 0.3835], ["Be", "2e", 0.6923, 0.25, 0.3129], ["In", "2e", 0.2703, 0.25, 0.9196], ["Br", "2e", 0.8606, 0.25, 0.1246], ["Br", "2e", 0.9487, 0.25, 0.5462], ["Br", "4f", 0.468, 0.0083, 0.2788]], "relaxed_in": "r²SCAN+rVV10", "starting_structure": "a calculated one from the Alexandria database"}, "values": {"r²SCAN_gap_without_the_coupling_eV": 3.71, "r²SCAN_gap_with_the_coupling_eV": 3.65, "valence_top_at": "near k = (0, 0.31, 0.5)", "conduction_bottom_at": "near k = (0.33, 0.42, 0.02)", "valence_spin_splitting_meV": 0, "valence_spin_splitting_coefficient_α_eV_Å": 0, "conduction_spin_splitting_meV": 0, "conduction_spin_splitting_coefficient_α_eV_Å": 0}, "ground_state": {"method": "r²SCAN+rVV10", "program": "dft", "energy_above_hull_meV_per_atom": 34, "magnetic_order": "none"}, "notes_on_the_results": {"notes": ["Without the coupling, neither edge is a threefold level that lies clear of the other bands, so no split-off energy is given.", "The remaining notes are on the crystal's structure and ground state.", "The crystal's relaxation moved far from the starting structure."]}, "run_times": {"this_property": ["r²SCAN single point (14 atoms, 24 k-points): 15 s on 4 vCPUs (Intel Xeon).", "r²SCAN single point (14 atoms, 120 k-points): 9 s on 16 vCPUs (Intel Xeon).", "r²SCAN single point with band energies, 2 runs (14 atoms, 24 k-points): 11 s (bands at 64 k-points) and 13 s (bands at 85 k-points) on 16 vCPUs (Intel Xeon).", "r²SCAN single point with band energies (14 atoms, 24 k-points, bands at 27 k-points): 19 s on 4 vCPUs (Intel Xeon).", "r²SCAN+SOC single point with band energies (14 atoms, 24 k-points, with a search for the band edges over many further k-points): 48 s on 16 vCPUs (Intel Xeon).", "Together these used 24 vCPU-minutes."]}}